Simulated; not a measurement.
{"formula": "In2PuO6", "space_group": "P4_2/mnm", "property": "orbital make-up of the electronic states", "method": {"name": "r²SCAN+U (U = 1 eV on Pu), with Löwdin's projections of the states", "program": "dft", "known_error": "We haven't tested it with a U on an f shell, and without a U another choice of orbitals often changes a share by 10 to 60% of itself, and typically moves a centre by 0.1 eV, or by 0.3 for an early metal's d and 0.7 for a metal's p."}, "notes": ["The DFT code projects the states on free atoms' orbitals, made orthogonal by Löwdin's method, and our own script averages over energy, so counts and shares are approximate.", "A shell's centre is the mean energy of the middle 80% of its filled states, over all its element's atoms, and its marks are the means around their 10% and 90% points. Its count includes its share of the bonds, so a formally empty shell has one too.", "What a shell has below the lowest energy that is counted, as in the 2s bands of N, O and F, is left out, so its count can be short.", "Energies are from the valence-band top, and states are counted down to −12 eV, or −17 for In 5s. A shell may have gaps between its marks, so its centre is a mean and needn't be a level. Weight in a distant band can pull a mark far out, and the centre too.", "The U lowers the filled states of the shell that it acts on and raises the empty ones, so these figures depend on its size.", "In reality the 5f states of Pu are much changed by spin–orbit coupling and by correlation, which are left out, so their figures are only a rough guide.", "The shares of the highest filled and the lowest empty state are means over any states that are degenerate with them. Those within 0.3 eV can differ, since a flatter band nearby can outweigh that state.", "The rest of the states lies in shells that aren't named, such as most elements' outer s, or in no orbital, as between the atoms. Most metals' empty p shells aren't projected on, so their neighbours' counts and shares take in part of that weight.", "The d shell of Pu is wide enough to take in part of the neighbours' states, so its weight in the filled states can be too high.", "These states are calculated without spin–orbit coupling, which would split In 5p.", "The remaining notes are on the crystal's structure and ground state.", "With spin–orbit coupling a gap in r²SCAN+U is usually too narrow, so it needn't be nearer the real one than the gap without.", "r²SCAN+U can choose the wrong magnetic order, or give one to a crystal that really has none."], "caution": "The crystal's structure or ground state is in some doubt; see the notes after the results.", "values": {"filled_shells": {"In 5s": {"electrons_per_atom": 0.5, "centre_eV": -5.25, "lower_mark_eV": -10.2, "upper_mark_eV": -3.1}, "In 5p": {"electrons_per_atom": 0.6, "centre_eV": -3.41, "lower_mark_eV": -4.6, "upper_mark_eV": -1.6}, "Pu 6d": {"electrons_per_atom": 1.5, "centre_eV": -3.49, "lower_mark_eV": -5.4, "upper_mark_eV": -2.0}, "Pu 5f": {"electrons_per_atom": 4.7, "centre_eV": -1.79, "lower_mark_eV": -3.5, "upper_mark_eV": -0.4}, "O 2p": {"electrons_per_atom": 4.7, "centre_eV": -2.33, "lower_mark_eV": -4.6, "upper_mark_eV": -0.8}}, "shares_within_0.3_eV_of_the_valence_band_top_percent": {"Pu 5f": 51, "O 2p": 42, "In 5p": 2, "In 5s": 1, "the rest": 3}, "shares_within_0.3_eV_of_the_conduction_band_bottom_percent": {"Pu 5f": 67, "O 2p": 25, "In 5s": 2, "In 5p": 1, "the rest": 6}, "shares_of_the_highest_filled_state_percent": {"Pu 5f": 49, "O 2p": 45, "In 5p": 2, "In 5s": 1, "the rest": 3}, "shares_of_the_lowest_empty_state_percent": {"Pu 5f": 51, "O 2p": 31, "In 5s": 6, "In 5p": 1, "the rest": 11}, "other_spins_edge_below_the_valence_band_top_eV": 0.39, "other_spins_edge_above_the_conduction_band_bottom_eV": 1.06, "top_and_bottom_have_opposite_spins": false}, "structure": {"cell": {"a": 4.956, "c": 9.844}, "sites": [["In", "4e", 0, 0, 0.335], ["Pu", "2a", 0, 0, 0], ["O", "4f", 0.2991, 0.2991, 0], ["O", "8j", 0.3087, 0.3087, 0.3402]], "relaxed_in": "r²SCAN+U (U = 1 eV on Pu)", "starting_structure": "a calculated one from the Alexandria database"}, "ground_state": {"method": "r²SCAN+U", "program": "dft", "energy_above_hull_meV_per_atom": 121, "magnetic_order": "ferromagnetic"}, "notes_on_the_results": {"notes": ["The remaining notes are on the crystal's structure and ground state.", "The ground state's moments on plutonium are the spins alone, without the orbital moments that spin–orbit coupling brings. The real moments on plutonium, and their order, may be quite different, or they may vanish.", "The gap depends on the magnetic order: on the k-points of the final runs in r²SCAN+U, an order with opposed spins at +2.6 meV per Pu has a gap about 0.3 eV wider than the given order's.", "The electrons with a U may settle in several states, and this is the lowest that a search found in this cell."]}, "run_times": {"this_property": ["r²SCAN+U single point with density of states (18 atoms, 75 k-points, 726-point k-mesh for the density of states, spin-polarised): 49 s on 16 vCPUs (Intel Xeon)."]}}